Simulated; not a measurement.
{"formula": "KGaH3BP2O10", "space_group": "C2/c", "property": "infrared spectrum", "method": {"name": "r²SCAN, from the harmonic vibrations at Γ and the Born charges", "program": "dft", "known_error": "In our tests of r²SCAN on 200 measured infrared and Raman lines of 41 crystals, half of the frequencies were within 1.6% and nine in ten within 7%, soft ones worst, but no intensity was compared with a measurement."}, "notes": ["By symmetry, the optical modes are 23Ag + 25Bg, seen in Raman spectra alone; and 28Au + 29Bu, seen in infrared spectra alone.", "Only a few kinds of bond are examined in naming a mode's motion, so it may also stretch others.", "The lines are at their harmonic, transverse frequencies, and a negative one is imaginary. Stability away from Γ wasn't calculated. Intensities are areas, averaged over directions and for a mole of the formula as it's written. A relative one has the largest as 100, and is null where symmetry forbids the line. Brackets give the direction of the field that is absorbed. Only the main shares of the kinetic energy are given.", "The remaining notes are on the crystal's structure and ground state.", "The gap in r²SCAN is typically 20 to 30% too narrow, by our tests."], "caution": "Some of these results are doubtful; see the notes after them.", "values": {"infrared_active_lines": 57, "strongest_line_cm-1": null, "as_calculated_for_the_unstable_structure": {"strongest_line_cm-1": null, "its_intensity_km_per_mol": null, "total_intensity_km_per_mol": 19944, "highest_polar_longitudinal_frequency_cm-1": 3634, "lines": [{"frequency_cm-1": -480, "symmetry": "Bu (⊥ b)", "relative_intensity": 100, "raman_active": false, "kinetic_energy": "H 59%, P 23%"}, {"frequency_cm-1": -360, "symmetry": "Au (∥ b)", "relative_intensity": 51, "raman_active": false, "kinetic_energy": "H 50%, P 22%, O 16%"}, {"frequency_cm-1": 98, "symmetry": "Bg", "relative_intensity": null, "raman_active": true, "kinetic_energy": "O 57%, K 26%"}, {"frequency_cm-1": 102, "symmetry": "Bg", "relative_intensity": null, "raman_active": true, "kinetic_energy": "K 59%, O 34%"}, {"frequency_cm-1": 109, "symmetry": "Bu (⊥ b)", "relative_intensity": 0, "raman_active": false, "kinetic_energy": "O 72%"}, {"frequency_cm-1": 122, "symmetry": "Ag", "relative_intensity": null, "raman_active": true, "kinetic_energy": "K 43%, O 40%"}, {"frequency_cm-1": 123, "symmetry": "Au (∥ b)", "relative_intensity": 0, "raman_active": false, "kinetic_energy": "O 63%, Ga 27%"}, {"frequency_cm-1": 124, "symmetry": "Bu (⊥ b)", "relative_intensity": 1, "raman_active": false, "kinetic_energy": "K 71%, O 20%"}, {"frequency_cm-1": 140, "symmetry": "Bu (⊥ b)", "relative_intensity": 0, "raman_active": false, "kinetic_energy": "O 49%, K 33%"}, {"frequency_cm-1": 142, "symmetry": "Au (∥ b)", "relative_intensity": 0, "raman_active": false, "kinetic_energy": "O 68%, Ga 22%"}, {"frequency_cm-1": 144, "symmetry": "Bg", "relative_intensity": null, "raman_active": true, "kinetic_energy": "O 51%, K 42%"}, {"frequency_cm-1": 161, "symmetry": "Au (∥ b)", "relative_intensity": 1, "raman_active": false, "kinetic_energy": "K 73%, O 18%"}, {"frequency_cm-1": 162, "symmetry": "Bu (⊥ b)", "relative_intensity": 0, "raman_active": false, "kinetic_energy": "O 57%, Ga 27%"}, {"frequency_cm-1": 168, "symmetry": "Ag", "relative_intensity": null, "raman_active": true, "kinetic_energy": "O 76%, K 16%"}, {"frequency_cm-1": 175, "symmetry": "Ag", "relative_intensity": null, "raman_active": true, "kinetic_energy": "O 55%, K 29%"}, {"frequency_cm-1": 176, "symmetry": "Bg", "relative_intensity": null, "raman_active": true, "kinetic_energy": "O 75%, P 15%"}, {"frequency_cm-1": 184, "symmetry": "Au (∥ b)", "relative_intensity": 0, "raman_active": false, "kinetic_energy": "O 62%, Ga 31%"}, {"frequency_cm-1": 184, "symmetry": "Bg", "relative_intensity": null, "raman_active": true, "kinetic_energy": "O 54%, K 34%"}, {"frequency_cm-1": 190, "symmetry": "Bu (⊥ b)", "relative_intensity": 0, "raman_active": false, "kinetic_energy": "O 66%, K 16%"}, {"frequency_cm-1": 194, "symmetry": "Ag", "relative_intensity": null, "raman_active": true, "kinetic_energy": "O 77%"}, {"frequency_cm-1": 195, "symmetry": "Au (∥ b)", "relative_intensity": 1, "raman_active": false, "kinetic_energy": "O 74%"}, {"frequency_cm-1": 201, "symmetry": "Bg", "relative_intensity": null, "raman_active": true, "kinetic_energy": "O 65%, K 24%"}, {"frequency_cm-1": 209, "symmetry": "Bu (⊥ b)", "relative_intensity": 3, "raman_active": false, "kinetic_energy": "O 33%, K 27%, Ga 26%"}, {"frequency_cm-1": 215, "symmetry": "Au (∥ b)", "relative_intensity": 5, "raman_active": false, "kinetic_energy": "Ga 59%, O 33%"}, {"frequency_cm-1": 221, "symmetry": "Bu (⊥ b)", "relative_intensity": 7, "raman_active": false, "kinetic_energy": "Ga 58%, O 35%"}, {"frequency_cm-1": 234, "symmetry": "Bg", "relative_intensity": null, "raman_active": true, "kinetic_energy": "O 78%"}, {"frequency_cm-1": 240, "symmetry": "Bu (⊥ b)", "relative_intensity": 1, "raman_active": false, "kinetic_energy": "O 73%, Ga 16%"}, {"frequency_cm-1": 252, "symmetry": "Ag", "relative_intensity": null, "raman_active": true, "kinetic_energy": "O 87%"}, {"frequency_cm-1": 269, "symmetry": "Bu (⊥ b)", "relative_intensity": 3, "raman_active": false, "kinetic_energy": "Ga 60%, O 28%"}, {"frequency_cm-1": 269, "symmetry": "Au (∥ b)", "relative_intensity": 0, "raman_active": false, "kinetic_energy": "O 47%, Ga 33%"}, {"frequency_cm-1": 296, "symmetry": "Au (∥ b)", "relative_intensity": 2, "raman_active": false, "kinetic_energy": "O 52%, Ga 32%"}, {"frequency_cm-1": 310, "symmetry": "Ag", "relative_intensity": null, "raman_active": true, "kinetic_energy": "O 86%"}, {"frequency_cm-1": 311, "symmetry": "Bg", "relative_intensity": null, "raman_active": true, "kinetic_energy": "O 82%"}, {"frequency_cm-1": 313, "symmetry": "Ag", "relative_intensity": null, "raman_active": true, "kinetic_energy": "O 77%, P 20%"}, {"frequency_cm-1": 345, "symmetry": "Bg", "relative_intensity": null, "raman_active": true, "kinetic_energy": "O 85%"}, {"frequency_cm-1": 347, "symmetry": "Au (∥ b)", "relative_intensity": 0, "raman_active": false, "kinetic_energy": "O 72%"}, {"frequency_cm-1": 349, "symmetry": "Bu (⊥ b)", "relative_intensity": 0, "raman_active": false, "kinetic_energy": "O 85%"}, {"frequency_cm-1": 366, "symmetry": "Ag", "relative_intensity": null, "raman_active": true, "kinetic_energy": "O 94%"}, {"frequency_cm-1": 385, "symmetry": "Bu (⊥ b)", "relative_intensity": 0, "raman_active": false, "kinetic_energy": "O 83%"}, {"frequency_cm-1": 391, "symmetry": "Au (∥ b)", "relative_intensity": 0, "raman_active": false, "kinetic_energy": "O 77%, Ga 15%"}, {"frequency_cm-1": 396, "symmetry": "Au (∥ b)", "relative_intensity": 0, "raman_active": false, "kinetic_energy": "O 79%"}, {"frequency_cm-1": 401, "symmetry": "Ag", "relative_intensity": null, "raman_active": true, "kinetic_energy": "O 80%"}, {"frequency_cm-1": 411, "symmetry": "Bg", "relative_intensity": null, "raman_active": true, "kinetic_energy": "O 93%"}, {"frequency_cm-1": 412, "symmetry": "Bu (⊥ b)", "relative_intensity": 2, "raman_active": false, "kinetic_energy": "O 85%"}, {"frequency_cm-1": 435, "symmetry": "Au (∥ b)", "relative_intensity": 0, "raman_active": false, "kinetic_energy": "O 78%"}, {"frequency_cm-1": 452, "symmetry": "Bg", "relative_intensity": null, "raman_active": true, "kinetic_energy": "O 78%, P 20%"}, {"frequency_cm-1": 455, "symmetry": "Ag", "relative_intensity": null, "raman_active": true, "kinetic_energy": "O 73%"}, {"frequency_cm-1": 470, "symmetry": "Bu (⊥ b)", "relative_intensity": 3, "raman_active": false, "kinetic_energy": "H 76%, O 17%"}, {"frequency_cm-1": 483, "symmetry": "Ag", "relative_intensity": null, "raman_active": true, "kinetic_energy": "O 63%, H 22%"}, {"frequency_cm-1": 490, "symmetry": "Au (∥ b)", "relative_intensity": 1, "raman_active": false, "kinetic_energy": "O 78%"}, {"frequency_cm-1": 494, "symmetry": "Au (∥ b)", "relative_intensity": 10, "raman_active": false, "kinetic_energy": "H 56%, O 33%"}, {"frequency_cm-1": 495, "symmetry": "Bu (⊥ b)", "relative_intensity": 1, "raman_active": false, "kinetic_energy": "O 68%, P 21%"}, {"frequency_cm-1": 495, "symmetry": "Bg", "relative_intensity": null, "raman_active": true, "kinetic_energy": "O 71%, P 15%"}, {"frequency_cm-1": 518, "symmetry": "Bg", "relative_intensity": null, "raman_active": true, "kinetic_energy": "O 69%, H 22%"}, {"frequency_cm-1": 530, "symmetry": "Bu (⊥ b)", "relative_intensity": 0, "raman_active": false, "kinetic_energy": "O 82%"}, {"frequency_cm-1": 534, "symmetry": "Bg", "relative_intensity": null, "raman_active": true, "kinetic_energy": "H 61%, O 37%"}, {"frequency_cm-1": 542, "symmetry": "Ag", "relative_intensity": null, "raman_active": true, "kinetic_energy": "O 64%, H 25%"}, {"frequency_cm-1": 558, "symmetry": "Au (∥ b)", "relative_intensity": 0, "raman_active": false, "kinetic_energy": "O 78%"}, {"frequency_cm-1": 560, "symmetry": "Ag", "relative_intensity": null, "raman_active": true, "kinetic_energy": "O 59%, H 28%"}, {"frequency_cm-1": 596, "symmetry": "Bu (⊥ b)", "relative_intensity": 8, "raman_active": false, "kinetic_energy": "O 80%"}, {"frequency_cm-1": 597, "symmetry": "Bg", "relative_intensity": null, "raman_active": true, "kinetic_energy": "O 78%, P 16%"}, {"frequency_cm-1": 599, "symmetry": "Ag", "relative_intensity": null, "raman_active": true, "kinetic_energy": "O 78%, P 21%"}, {"frequency_cm-1": 608, "symmetry": "Au (∥ b)", "relative_intensity": 0, "raman_active": false, "kinetic_energy": "O 74%, P 16%"}, {"frequency_cm-1": 622, "symmetry": "Bu (⊥ b)", "relative_intensity": 21, "raman_active": false, "kinetic_energy": "O 81%"}, {"frequency_cm-1": 634, "symmetry": "Bg", "relative_intensity": null, "raman_active": true, "kinetic_energy": "O 77%"}, {"frequency_cm-1": 645, "symmetry": "Bu (⊥ b)", "relative_intensity": 11, "raman_active": false, "kinetic_energy": "O 74%"}, {"frequency_cm-1": 648, "symmetry": "Bg", "relative_intensity": null, "raman_active": true, "kinetic_energy": "O 79%"}, {"frequency_cm-1": 654, "symmetry": "Au (∥ b)", "relative_intensity": 8, "raman_active": false, "kinetic_energy": "O 74%, H 17%"}, {"frequency_cm-1": 657, "symmetry": "Ag", "relative_intensity": null, "raman_active": true, "kinetic_energy": "O 80%"}, {"frequency_cm-1": 729, "symmetry": "Ag", "relative_intensity": null, "raman_active": true, "kinetic_energy": "O 76%, P 19%"}, {"frequency_cm-1": 733, "symmetry": "Au (∥ b)", "relative_intensity": 10, "raman_active": false, "kinetic_energy": "O 70%, P 17%"}, {"frequency_cm-1": 864, "symmetry": "Bu (⊥ b)", "relative_intensity": 0, "raman_active": false, "kinetic_energy": "B 42%, O 32%"}, {"frequency_cm-1": 875, "symmetry": "Bg", "relative_intensity": null, "raman_active": true, "kinetic_energy": "B 43%, O 34%"}, {"frequency_cm-1": 935, "symmetry": "Ag", "relative_intensity": null, "raman_active": true, "kinetic_energy": "O 49%, B 49%"}, {"frequency_cm-1": 939, "symmetry": "Au (∥ b)", "relative_intensity": 9, "raman_active": false, "kinetic_energy": "O 63%, B 34%"}, {"frequency_cm-1": 954, "symmetry": "Bu (⊥ b)", "relative_intensity": 21, "raman_active": false, "kinetic_energy": "B 72%, O 24%"}, {"frequency_cm-1": 957, "symmetry": "Bg", "relative_intensity": null, "raman_active": true, "kinetic_energy": "B 63%, O 32%"}, {"frequency_cm-1": 1001, "symmetry": "Bu (⊥ b)", "relative_intensity": 22, "raman_active": false, "kinetic_energy": "O 65%, P 25%"}, {"frequency_cm-1": 1008, "symmetry": "Bg", "relative_intensity": null, "raman_active": true, "kinetic_energy": "O 67%, P 30%"}, {"frequency_cm-1": 1033, "symmetry": "Au (∥ b)", "relative_intensity": 14, "raman_active": false, "kinetic_energy": "O 48%, B 34%, P 16%"}, {"frequency_cm-1": 1035, "symmetry": "Ag", "relative_intensity": null, "raman_active": true, "kinetic_energy": "O 59%, P 30%"}, {"frequency_cm-1": 1038, "symmetry": "Bu (⊥ b)", "relative_intensity": 35, "raman_active": false, "kinetic_energy": "O 68%, B 18%"}, {"frequency_cm-1": 1052, "symmetry": "Bg", "relative_intensity": null, "raman_active": true, "kinetic_energy": "O 72%, B 17%"}, {"frequency_cm-1": 1058, "symmetry": "Ag", "relative_intensity": null, "raman_active": true, "kinetic_energy": "O 69%, P 23%"}, {"frequency_cm-1": 1092, "symmetry": "Au (∥ b)", "relative_intensity": 9, "raman_active": false, "kinetic_energy": "O 58%, P 33%"}, {"frequency_cm-1": 1094, "symmetry": "Bu (⊥ b)", "relative_intensity": 29, "raman_active": false, "kinetic_energy": "O 56%, P 42%"}, {"frequency_cm-1": 1109, "symmetry": "Bg", "relative_intensity": null, "raman_active": true, "kinetic_energy": "O 60%, P 37%"}, {"frequency_cm-1": 1117, "symmetry": "Au (∥ b)", "relative_intensity": 0, "raman_active": false, "kinetic_energy": "O 66%, P 24%"}, {"frequency_cm-1": 1120, "symmetry": "Ag", "relative_intensity": null, "raman_active": true, "kinetic_energy": "O 72%, P 22%"}, {"frequency_cm-1": 1132, "symmetry": "Ag", "relative_intensity": null, "raman_active": true, "kinetic_energy": "O 64%, P 31%"}, {"frequency_cm-1": 1169, "symmetry": "Bu (⊥ b)", "relative_intensity": 1, "raman_active": false, "kinetic_energy": "H 96%"}, {"frequency_cm-1": 1177, "symmetry": "Au (∥ b)", "relative_intensity": 5, "raman_active": false, "kinetic_energy": "H 88%"}, {"frequency_cm-1": 1183, "symmetry": "Bg", "relative_intensity": null, "raman_active": true, "kinetic_energy": "O 52%, P 35%"}, {"frequency_cm-1": 1205, "symmetry": "Au (∥ b)", "relative_intensity": 0, "raman_active": false, "kinetic_energy": "H 46%, O 34%, P 18%"}, {"frequency_cm-1": 1212, "symmetry": "Ag", "relative_intensity": null, "raman_active": true, "kinetic_energy": "H 82%"}, {"frequency_cm-1": 1222, "symmetry": "Bu (⊥ b)", "relative_intensity": 28, "raman_active": false, "kinetic_energy": "O 37%, P 32%, H 31%"}, {"frequency_cm-1": 1239, "symmetry": "Au (∥ b)", "relative_intensity": 0, "raman_active": false, "kinetic_energy": "H 68%, O 22%"}, {"frequency_cm-1": 1279, "symmetry": "Bg", "relative_intensity": null, "raman_active": true, "kinetic_energy": "H 65%, B 17%"}, {"frequency_cm-1": 1285, "symmetry": "Bu (⊥ b)", "relative_intensity": 15, "raman_active": false, "kinetic_energy": "H 68%, B 18%"}, {"frequency_cm-1": 1476, "symmetry": "Bu (⊥ b)", "relative_intensity": 1, "raman_active": false, "kinetic_energy": "H 95%"}, {"frequency_cm-1": 1481, "symmetry": "Au (∥ b)", "relative_intensity": 1, "raman_active": false, "kinetic_energy": "H 95%"}, {"frequency_cm-1": 3619, "symmetry": "Bu (⊥ b)", "relative_intensity": 24, "raman_active": false, "kinetic_energy": "H 94%", "motion": "stretches O–H"}, {"frequency_cm-1": 3621, "symmetry": "Bg", "relative_intensity": null, "raman_active": true, "kinetic_energy": "H 94%", "motion": "stretches O–H"}, {"frequency_cm-1": 3624, "symmetry": "Au (∥ b)", "relative_intensity": 6, "raman_active": false, "kinetic_energy": "H 94%", "motion": "stretches O–H"}, {"frequency_cm-1": 3625, "symmetry": "Ag", "relative_intensity": null, "raman_active": true, "kinetic_energy": "H 94%", "motion": "stretches O–H"}]}}, "structure": {"cell": {"a": 10.845, "b": 8.169, "c": 9.292, "beta": 116.41}, "sites": [["K", "4e", 0, 0.1313, 0.25], ["Ga", "4c", 0.25, 0.25, 0], ["H", "4d", 0.25, 0.25, 0.5], ["H", "8f", -0.0055, 0.3064, 0.9235], ["B", "4e", 0, 0.5432, 0.25], ["P", "8f", 0.2356, 0.0659, 0.6862], ["O", "8f", 0.063, 0.3559, 0.8966], ["O", "8f", 0.1044, 0.4357, 0.2424], ["O", "8f", 0.1778, 0.0987, 0.1053], ["O", "8f", 0.1812, 0.2085, 0.5651], ["O", "8f", 0.1938, 0.0948, 0.82]], "relaxed_in": "r²SCAN", "starting_structure": "a measured one from the Crystallography Open Database"}, "ground_state": {"method": "r²SCAN", "program": "dft", "energy_above_hull_meV_per_atom": 0, "magnetic_order": "none"}, "notes_on_the_results": {"notes": ["The mode at 480i cm⁻¹ would give the strongest line if its frequency were real. No line or strength counts as a value, since the structure is unstable.", "The Born charges, as means over directions and each element's atoms, are 1.21 for K, 3.37 for Ga, 0.72 for H, 2.56 for B, 3.54 for P and −1.64 for O. A line's dipole needn't follow from the mean Born charges, since their principal values run from 0.21 to 2.70 for H and from −2.93 to −0.91 for O.", "An imaginary frequency means that in r²SCAN the crystal would distort along that vibration. Moving the atoms along the vibration at 480i cm⁻¹ would lower the space group to Cc.", "A proton lies in a short hydrogen bond, which harmonic vibrations describe poorly."]}, "run_times": {"this_property": ["r²SCAN DFPT Γ-point phonons, permittivity and Born charges with their ground state (36 atoms, 32 k-points, further k-points of its own for the field's response): 2.3 min on 16 vCPUs (Intel Xeon)."]}}